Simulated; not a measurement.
{"formula": "KBaScF6", "space_group": "P-31c", "property": "spin–orbit splittings at the band edges", "method": {"name": "r²SCAN with spin–orbit coupling", "program": "dft", "known_error": "In our tests on 11 semiconductors with no atom heavier than tellurium, r²SCAN's split-off energies were typically 5% under the measured ones (in Carrier and Wei, arXiv:cond-mat/0403409), while its gaps are usually too narrow, and its spin splittings have had only one test against measurement (Sakano et al., arXiv:1205.3005)."}, "notes": ["The bands, and so the gap, were made self-consistent with spin–orbit coupling, with no atom moved.", "The crystal has an inversion, which with time reversal keeps every level twofold, so no band's spins are split.", "The remaining notes are on the crystal's structure and ground state.", "The gap of a halide in r²SCAN is typically 25 to 35% too narrow, by our tests."], "values": {"r²SCAN_gap_without_the_coupling_eV": 7.43, "r²SCAN_gap_with_the_coupling_eV": 7.43, "valence_top_at": "Γ", "conduction_bottom_at": "Γ", "valence_spin_splitting_meV": 0, "valence_spin_splitting_coefficient_α_eV_Å": 0, "conduction_spin_splitting_meV": 0, "conduction_spin_splitting_coefficient_α_eV_Å": 0}, "structure": {"cell": {"a": 6.17, "c": 10.209}, "sites": [["K", "2c", "1/3", "2/3", 0.25], ["Ba", "2b", 0, 0, 0], ["Sc", "2d", "2/3", "1/3", 0.25], ["F", "12i", 0.0698, 0.3871, 0.6388]], "relaxed_in": "r²SCAN", "starting_structure": "a calculated one from the Alexandria database"}, "ground_state": {"method": "r²SCAN", "program": "dft", "energy_above_hull_meV_per_atom": 69, "magnetic_order": "none"}, "notes_on_the_results": {"notes": ["Without the coupling, neither edge is a threefold level that lies clear of the other bands, so no split-off energy is given."]}, "run_times": {"this_property": ["r²SCAN+SOC single point with band energies (18 atoms, 48 k-points, with a search for the band edges over many further k-points): 21 s on 16 vCPUs (Intel Xeon)."]}}